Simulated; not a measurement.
{"formula": "C13H13NOS", "space_group": "P2_1", "property": "relaxed structure and formation energy", "method": {"name": "r²SCAN+rVV10", "program": "dft", "known_error": "On molecular and organic crystals with hydrogen in our tests, none with a Hubbard U, it put 14 formation energies 0.1 eV per atom below their measured enthalpies, and made volumes 5% too small, on average. Its competing phases and elements may have used any of our builds. Put on one zero, their energies agreed within 0.13 meV per atom in nine of ten, but about one magnetic run in fifty ended in another state."}, "notes": ["The hull is built from a list of measured and predicted phases of these elements, in the same method. Most of those were relaxed by a learned potential and then loosely by DFT, which in a few left the potential's cell as it was.", "The formation energy leaves out zero-point energy, which matters with so much hydrogen.", "The cohesive energy is relative to free atoms, and not to free molecules.", "An organic compound can lie far above the hull and still keep, since its bonds change only over high barriers.", "The groups are judged by their atoms' distances, and leave out bonds to metals.", "A label such as C1 counts that element's sites, in the structure's order.", "The formation energy is relative to graphite, H₂ molecules, O₂ molecules, N₂ molecules and orthorhombic S₈.", "Our list of phases has no other structure of this formula, so none was compared.", "In a crystal of molecules, the gap in r²SCAN+rVV10 was typically 35 to 45% narrower than by G₀W₀ in our tests."], "structure": {"cell": {"a": 6.033, "b": 12.124, "c": 7.827, "beta": 94.67}, "sites": [["C", "2a", 0.0315, 0, 0.0257], ["C", "2a", 0.0628, 0.5665, 0.3136], ["C", "2a", 0.0684, 0.9628, 0.21], ["C", "2a", 0.0829, 0.709, 0.7318], ["C", "2a", 0.086, 0.8368, 0.2277], ["C", "2a", 0.1453, 0.0865, 0.7699], ["C", "2a", 0.1479, 0.2036, 0.3335], ["C", "2a", 0.1773, 0.4796, 0.059], ["C", "2a", 0.1927, 0.0537, 0.9394], ["C", "2a", 0.2079, 0.7996, 0.7181], ["C", "2a", 0.2245, 0.5127, 0.2276], ["C", "2a", 0.2948, 0.1192, 0.3468], ["C", "2a", 0.4483, 0.9389, 0.3232], ["H", "2a", 0.0068, 0.7953, 0.1156], ["H", "2a", 0.0127, 0.8081, 0.3426], ["H", "2a", 0.0743, 0.4872, 0.722], ["H", "2a", 0.1005, 0.5927, 0.4449], ["H", "2a", 0.1395, 0.8742, 0.6581], ["H", "2a", 0.1609, 0.6376, 0.7945], ["H", "2a", 0.2169, 0.281, 0.3842], ["H", "2a", 0.2711, 0.1287, 0.7031], ["H", "2a", 0.3033, 0.4372, -0.0081], ["H", "2a", 0.3548, 0.0712, 0.004], ["H", "2a", 0.3864, 0.4963, 0.2931], ["H", "2a", 0.3805, 0.8013, 0.7688], ["H", "2a", 0.4621, 0.1349, 0.4029], ["O", "2a", 0.3681, 0.4652, 0.6139], ["N", "2a", 0.268, 0.0091, 0.2999], ["S", "2a", 0.3797, 0.8047, 0.2481]], "relaxed_in": "r²SCAN+rVV10", "before_relaxation": {"source": "a measured one from the Crystallography Open Database", "space_group": "P2_1", "cell": {"a": 6.144, "b": 12.398, "c": 8.16, "beta": 97}, "sites": [["C", "2a", 0.0295, 0, 0.0297], ["C", "2a", 0.0575, 0.5613, 0.2996], ["C", "2a", 0.0671, 0.9621, 0.2075], ["C", "2a", 0.0814, 0.7041, 0.7292], ["C", "2a", 0.0883, 0.8394, 0.222], ["C", "2a", 0.144, 0.0809, 0.786], ["C", "2a", 0.1442, 0.1974, 0.3404], ["C", "2a", 0.1742, 0.4805, 0.0591], ["C", "2a", 0.189, 0.0507, 0.9513], ["C", "2a", 0.2051, 0.791, 0.7227], ["C", "2a", 0.2185, 0.5107, 0.2231], ["C", "2a", 0.2885, 0.1155, 0.3515], ["C", "2a", 0.4436, 0.9409, 0.32], ["H", "2a", 0.017, 0.8057, 0.133], ["H", "2a", 0.023, 0.8047, 0.311], ["H", "2a", 0.055, 0.4857, 0.747], ["H", "2a", 0.081, 0.5767, 0.415], ["H", "2a", 0.12, 0.8487, 0.662], ["H", "2a", 0.149, 0.6347, 0.779], ["H", "2a", 0.2, 0.2597, 0.381], ["H", "2a", 0.26, 0.1167, 0.728], ["H", "2a", 0.289, 0.4477, 0.001], ["H", "2a", 0.334, 0.0697, 0.015], ["H", "2a", 0.359, 0.4937, 0.291], ["H", "2a", 0.369, 0.7877, 0.78], ["H", "2a", 0.448, 0.1267, 0.409], ["O", "2a", 0.3753, 0.4668, 0.6195], ["N", "2a", 0.2627, 0.0076, 0.3004], ["S", "2a", 0.3768, 0.8102, 0.244]]}}, "values": {"formation_energy_eV_per_atom": -0.061, "energy_above_hull_meV_per_atom": 200, "cohesive_energy_eV_per_atom": 4.93, "band_gap_eV": 3.11, "gap_is_direct": false, "least_direct_gap_eV": 3.15, "density_g_per_cm3": 1.35, "volume_Å3_per_atom": 9.84, "magnetic_order": "none", "covalent_groups_of_non_metals_per_formula_unit": {"C13H13NOS": 1}, "dimensions_of_bonding": 0, "is_polar": true, "nearest_neighbours_Å": {"C–H": 1.08, "C–O": 1.22, "C–C": 1.34, "C–N": 1.38, "C–S": 1.77}, "neighbours": {"C1": "3 C (1 at 1.39, 1 at 1.40 and 1 at 1.51 Å)", "C2, C4, C6, C7, C8, C9 and C11": "1 H at 1.08 to 1.09 Å and 2 C at 1.34 to 1.45 Å (C–C–C 120 to 132°)", "C3": "1 H at 1.09 Å, 1 N at 1.46 Å and 2 C at 1.51 and 1.54 Å", "C5": "2 H at 1.09 Å (110° apart), 1 C at 1.54 Å and 1 S at 1.81 Å (C–C–S 106°)", "C10": "2 H at 1.08 Å (118° apart) and 1 C at 1.34 Å", "C12": "1 H at 1.08 Å, 1 C at 1.35 Å and 1 N at 1.39 Å (C–C–N 130°)", "C13": "1 O at 1.22 Å, 1 N at 1.38 Å (O–C–N 125°) and 1 S at 1.77 Å", "H1, H2, H3, H4, H5, H6, H7, H8, H9, H10, H11, H12 and H13": "1 C at 1.08 to 1.09 Å", "O": "1 C at 1.22 Å", "N": "3 C (1 at 1.38, 1 at 1.39 and 1 at 1.46 Å)", "S": "2 C at 1.77 and 1.81 Å (92° apart)"}, "lowest_mixture_of_other_formulas": [{"formula": "C", "share_of_atoms": 0.388}, {"formula": "CH4", "space_group": "I-43m", "share_of_atoms": 0.302, "formation_energy_eV_per_atom": -0.258, "structure_is_from": "the Materials Project"}, {"formula": "(NH4)2S", "space_group": "Fm-3m", "share_of_atoms": 0.142, "formation_energy_eV_per_atom": -0.377, "structure_is_from": "OQMD"}, {"formula": "H2O", "space_group": "R-3", "share_of_atoms": 0.103, "formation_energy_eV_per_atom": -1.067, "structure_is_from": "the Materials Project"}, {"formula": "(NH4)2S5", "space_group": "P2_1/c", "share_of_atoms": 0.065, "formation_energy_eV_per_atom": -0.3, "structure_is_from": "the Materials Project"}], "energy_above_that_mixture_meV_per_atom": 200}, "measured": ["Measured at an unlisted temperature: a = 6.144 Å, b = 12.398 Å, c = 8.160 Å and β = 97.00° (Tinant et al., Zeitschrift für Kristallographie - New Crystal Structures 218, 475, 2003; COD 8100488). The relaxed volume is 7.5% smaller. In the measured cell, the relaxed fractional coordinates put every atom but H within 0.15 Å of its measured place, and every H within 0.32 Å. A measured place of H is often rough, above all where it was found with X-rays, which hardly see H and put it too near the atom that it is bonded to."], "notes_on_the_results": {"notes": ["DFT reaches this structure both by itself and after a learned potential has taken the relaxation's first steps. No distortion of lower symmetry was looked for, except any that an order of spins or orbitals brings, so the crystal may be unstable against one.", "Its volume ends 8% smaller than in the measured structure from which it began. The calculation leaves out thermal and zero-point expansion.", "The strongest bonds, judged by their lengths, form separate C₁₃H₁₃ONS groups, and the shortest contact between those is H–O at 2.04 Å. Between atoms other than H it is C–O at 3.07 Å.", "No moments survive from a start with parallel spins.", "The band gap is indirect, from the zone-boundary point k = (0.5, 0, 0) to the zone-boundary point k = (0.5, 0, −0.5). The least direct gap lies at the zone-boundary point k = (0.5, 0, 0). Here k is in the reciprocal axes of the conventional cell."]}, "run_times": {"relaxation_and_ground_state": ["The learned potential PET-MAD, first guess at the structure, which DFT may not use (58 atoms): 28 s on 4 vCPUs (Intel Xeon).", "r²SCAN+rVV10 single point, 2 runs (58 atoms, 18 k-points, spin-polarised): 23 s each on 16 vCPUs (AMD EPYC).", "r²SCAN+rVV10 relaxation, 4 runs (58 atoms): from 27 s (12 k-points, 9 steps) to 61 s (18 k-points, 14 steps) on 16 vCPUs (AMD EPYC), summing to 2.6 min.", "r²SCAN+rVV10 single point with band energies, 3 runs (58 atoms, 16 k-points): from 14 s (bands at 10 k-points) to 35 s (bands at 76 k-points) on 16 vCPUs (AMD EPYC), summing to 73 s.", "Together these used 75 vCPU-minutes."]}}